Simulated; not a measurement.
{"formula": "Rb2NpPu2Se6", "space_group": "C2/m", "property": "orbital make-up of the electronic states", "method": {"name": "r²SCAN+rVV10, with Löwdin's projections of the states", "program": "our DFT code", "known_error": "In our tests on 61 crystals, our DFT code and VASP agreed within 0.05 eV on a centre and 1 point on a share nine times in ten, but another choice of orbitals often changes a share by 10 to 60% of itself, and typically moves a centre by 0.1 eV, or by 0.3 for an early metal's d and 0.7 for a metal's p."}, "notes": ["Our DFT code projects the states on free atoms' orbitals, made orthogonal by Löwdin's method, and our own script averages over energy, so counts and shares are approximate.", "A shell's centre is the mean energy of the middle 80% of its filled states, over all its element's atoms, and its marks are the means around their 10% and 90% points. Its count includes its share of the bonds, so a formally empty shell has one too.", "Energies are from the valence-band top, and states are counted down to −12 eV, or −17 for Rb 4p, Np 6d, Pu 6d and Se 4p. A shell may have gaps between its marks, so its centre is a mean and needn't be a level. Weight in a distant band can pull a mark far out, and the centre too.", "In reality the 5f states of Np and Pu are much changed by spin–orbit coupling and by correlation, which are left out, so their figures are only a rough guide.", "The shares of the highest filled and the lowest empty state are means over any states that are degenerate with them. Those within 0.3 eV can differ, since a flatter band nearby can outweigh that state.", "The rest of the states lies in shells that aren't named, such as most elements' outer s, or in no orbital, as between the atoms. Most metals' empty p shells aren't projected on, so their neighbours' counts and shares take in part of that weight.", "The d shells of Np and Pu are wide enough to take in part of the neighbours' states, so their weight in the filled states can be too high.", "These states are calculated without spin–orbit coupling, which would split Rb 4p and Se 4p.", "The remaining notes are on the crystal's structure and ground state.", "A partly filled 5f shell has several states in r²SCAN, and a calculation can end in one that is up to 0.1 eV per atom above the lowest, with another gap and another ranking of the magnetic orders.", "The ground state's moments on neptunium and plutonium are the spins alone, without the orbital moments that spin–orbit coupling brings. The real moments on neptunium and plutonium, and their order, may be quite different, or they may vanish.", "r²SCAN puts the filled 5f levels of neptunium and plutonium too high and the empty ones too low, so the real gap may be much wider than r²SCAN's.", "The ground state's two gaps alone don't show whether spin–orbit coupling has inverted the bands.", "With spin–orbit coupling a gap in r²SCAN+rVV10 is usually too narrow, unless the bands are inverted, so it needn't be nearer the real one than the gap without.", "r²SCAN+rVV10 can choose the wrong magnetic order, or give one to a crystal that really has none."], "values": {"filled_shells": {"Rb 4p": {"electrons_per_atom": 6.0, "centre_eV": -11.14, "lower_mark_eV": -11.5, "upper_mark_eV": -11.0}, "Np 6d": {"electrons_per_atom": 2.2, "centre_eV": null, "lower_mark_eV": null, "upper_mark_eV": -1.9}, "Np 5f": {"electrons_per_atom": 3.9, "centre_eV": -1.15, "lower_mark_eV": -2.1, "upper_mark_eV": -0.6}, "Pu 6d": {"electrons_per_atom": 2.0, "centre_eV": null, "lower_mark_eV": null, "upper_mark_eV": -1.8}, "Pu 5f": {"electrons_per_atom": 5.2, "centre_eV": -0.59, "lower_mark_eV": -1.8, "upper_mark_eV": 0.0}, "Se 4p": {"electrons_per_atom": 4.6, "centre_eV": -2.23, "lower_mark_eV": -3.3, "upper_mark_eV": -1.3}}, "shares_within_0.3_eV_of_the_valence_band_top_percent": {"Pu 5f": 86, "Se 4p": 7, "Np 5f": 4, "Pu 6d": 1, "Np 6d": 1, "the rest": 1}, "shares_within_0.3_eV_of_the_conduction_band_bottom_percent": {"Np 5f": 52, "Pu 5f": 35, "Se 4p": 7, "Pu 6d": 4, "Np 6d": 1, "the rest": 2}, "shares_of_the_highest_filled_state_percent": {"Pu 5f": 94, "Np 5f": 3, "Se 4p": 2, "Pu 6d": 1}, "shares_of_the_lowest_empty_state_percent": {"Np 5f": 52, "Pu 5f": 43, "Pu 6d": 3, "Se 4p": 2}, "other_spins_edge_below_the_valence_band_top_eV": 1.14, "other_spins_edge_above_the_conduction_band_bottom_eV": 0.95, "top_and_bottom_have_opposite_spins": false}, "structure": {"cell": {"a": 7.385, "b": 12.651, "c": 8.357, "beta": 107.25}, "sites": [["Rb", "4g", 0, 0.1691, 0], ["Np", "2c", 0, 0, 0.5], ["Pu", "4h", 0, 0.3336, 0.5], ["Se", "4i", 0.2582, 0, 0.3067], ["Se", "8j", 0.2284, 0.1631, 0.6942]], "relaxed_in": "r²SCAN+rVV10", "starting_structure": "a calculated one from the Alexandria database"}, "ground_state": {"method": "r²SCAN+rVV10", "program": "our DFT code", "energy_above_hull_meV_per_atom": 9, "magnetic_order": "ferromagnetic"}, "notes_on_the_results": {"notes": ["Part of Np 6d lies far down, among the s bands, which pull its lower mark down to −12.4 eV, and can pull its centre too, which comes out at −3.81 eV, so neither is given as a value.", "Part of Pu 6d lies far down, among the s bands, which pull its lower mark down to −12.4 eV, and can pull its centre too, which comes out at −4.11 eV, so neither is given as a value.", "The highest energy at which Rb 4p holds most of the states is −10.88 eV, and the next band begins 6.85 eV above that."]}, "run_times": {"this_property": ["Our DFT code, r²SCAN+rVV10 single point with density of states (11 atoms, 100 k-points, 567-point k-mesh for the density of states, spin-polarised): 5.3 min on 16 vCPUs (Intel Xeon)."]}}